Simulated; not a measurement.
{"step": "NH3* + I* → NH2* + HI*", "face": "ScSi(010)", "about": "Part of a network of reactions for the thermal atomic layer deposition of ScSi on itself. The slab was cut from the crystal at rev-vdW-DF2's lattice (a = 3.975, b = 9.870, c = 3.658 Å), and is 7.6 Å thick, with its lowest 50% of atoms held and Sc and Si outermost. In rev-vdW-DF2 it had the lowest surface energy of 26 endings of 9 low-index faces that aren't polar, each in its smallest cell, at chemical potentials midway between those of the film's equilibria with its two neighbouring solids. In rev-vdW-DF2's tests of this slab with Cl, CO and an adatom, a finer k-mesh than the energies' moved an energy of adsorption by up to 0.01 eV (0.6%), a wider cell (where the site was the same) by 0.007 eV (0.3%), and more held layers by 0.02 eV (1.1%), where the percentages are of those energies' mean size. Its low work function can bring the program's warning of density in the vacuum, but 7.5 Å more vacuum moved the energies of HN(CH₃)₂, CH₃ and Br by at most 0.001 eV (0.1% of their binding).", "method": "Plane-wave PAW DFT in our DFT code. rev-vdW-DF2 made the structures and vibrations, from starts that learned potentials proposed, and r²SCAN+rVV10, optB88-vdW and RPBE are single points on those structures. optB88-vdW is close kin to rev-vdW-DF2, so their agreement shows little, and RPBE has no dispersion, so it binds large fragments too weakly. A star marks what is adsorbed. Each fragment is alone in its cell on a clean face, where a film that grows is crowded and rough. Energies are electronic, with no zero-point energy unless they say so. The slab is Sc32Si32, with its lowest 32 atoms held, in a cell of 1.16 nm² by 25 Å, with a dipole correction. Its k-mesh is 2×2 shifted for structures and 3×3 for energies, which are extrapolated from a Gaussian smearing of 0.2 eV. Each energy had a search for lower electronic states. rev-vdW-DF2's also tested for a magnet, and the other methods have spin only where it found one. Wavenumbers are with the slab held still, so by the reduced mass the stretch of a bond to one of its atoms is too low, by up to about half where that atom is much the lighter. Reactants and products are each at their lowest found, and apart, from runs that aren't among those timed here. Atoms count as bonded within 1.22 times the sum of their covalent radii plus 0.1 Å, and hollows of different stacking aren't told apart.", "search": "The learned potential PET-MAD began 36 scans and 80 guesses with the bonds half made, and refined the lowest, which it also tried at 24 other places. Another learned potential climbed from 32 copies of the lowest tops. DFT tried 2 of the lowest paths, and a lower one may exist. Moves between sites and conformers are taken to be faster than the step. One calculator jumped between all these structures, which is the likely cause of any warning on its trajectory's energy.", "known_errors": ["Against 15 barriers of small molecules on Ru, Rh, Ir and NiAl, derived from measurements (three are those of functionals that match molecular beams, one of them RPBE), the mean absolute error was 0.41 eV (46% of the mean size) in rev-vdW-DF2, 0.50 (55%) in r²SCAN+rVV10, 0.35 (39%) in optB88-vdW and 0.16 (18%) in RPBE. On average rev-vdW-DF2 put the 7 from the gas 0.56 eV (77%) too low, the 5 splittings on the surface 0.29 eV (31%) too low and the 3 recombinations 0.28 eV (22%) too high. In rev-vdW-DF2, 29 differences between them of over 0.2 eV (0.87 on average) were 58% off, and 86% had the right sign. So rev-vdW-DF2 missed our pass mark (0.2 eV and 25%, with differences under 50% off and 85% right in sign). RPBE met it. Trends between faces are barely tested. No measured case had a halogen, a precursor or a large ligand, or was on Mo or a silicide.", "A random 162 steps were searched again on PET-MAD alone, about three times as hard and from another seed. In rev-vdW-DF2 its top was over 0.1 eV lower (about 14% of a typical barrier) in 24, and that much higher in 11. Only 10 of the lower ones were converged saddles that lead to the products, and those were at most 0.5 eV lower.", "As a test of the program alone, VASP made r²SCAN+rVV10 single points on the same structures for 1099 steps of smaller fragments without spin. Its barriers differed from our DFT code's by a mean 0.004 eV (0.6% of their mean size), and by at most 0.03."], "outcome": "The top is a saddle that was converged on DFT's forces, with a negative curvature along its mode. DFT relaxations from its two sides gave the structures before and after it. Those could stop at 0.05 eV/Å, so either may be a shelf and no true minimum.", "top_above_the_reactants_eV": {"r²SCAN+rVV10": 2.44, "optB88-vdW": 2.24}, "reaction_energy_eV": {"rev-vdW-DF2": 1.66, "r²SCAN+rVV10": 1.84, "optB88-vdW": 1.66, "RPBE": 1.8, "range": "0.18 eV, 10% of their mean size (0.18 eV without RPBE)", "signs": "agree"}, "rates": {"about": "By transition-state theory, at kT/h over the highest in free energy of the top and the two sides, with no tunnelling, diffusion or count of equivalent paths. Where two fragments meet, a constant is per site, and is to be multiplied by both coverages. The adsorbate's atoms vibrate harmonically on a rigid slab, with imaginary modes and those under 50 cm⁻¹ raised to that, which understates the entropy of what is loosely bound.", "°C": [200, 300, 400], "forward": {"rev-vdW-DF2_zero_point_change_to_the_top_eV": -0.23, "rev-vdW-DF2_prefactor_over_the_top_at_300_°C_per_s": "3.4e+12", "log10_rate_constant_per_s": {"rev-vdW-DF2": [-9.2, -5.3, -2.6], "r²SCAN+rVV10": [-11.1, -6.9, -3.9], "optB88-vdW": [-8.9, -5.1, -2.4], "RPBE": [-9.1, -5.3, -2.5], "range": [2.2, 1.8, 1.5], "range_without_RPBE": [2.2, 1.8, 1.5]}}, "backward": {"rev-vdW-DF2_zero_point_change_to_the_top_eV": -0.06, "rev-vdW-DF2_prefactor_over_the_top_at_300_°C_per_s": "5.0e+13", "log10_rate_constant_per_s": {"rev-vdW-DF2": [7.8, 9.0, 9.7], "r²SCAN+rVV10": [7.9, 9.0, 9.7], "optB88-vdW": [8.1, 9.2, 9.9], "RPBE": [9.4, 10.2, 10.8], "range": [1.6, 1.2, 1.1], "range_without_RPBE": [0.3, 0.2, 0.2]}}}, "in_rev-vdW-DF2": {"apart": {"NH3*": "N to 1 Sc", "I*": "I to 2 Sc", "HI*": "I to 2 Sc", "NH2*": "N to 2 Sc"}, "along_the_path": {"before": {"eV_against_the_top_on_the_structures_mesh": -2.37, "parting_N1–H2_Å": 1.04, "forming_H2–I5_Å": 2.69, "bonded": "N to 1 Sc; I to 1 Sc"}, "top": {"eV_against_the_top_on_the_structures_mesh": 0.0, "parting_N1–H2_Å": 3.31, "forming_H2–I5_Å": 1.68, "bonded": "N to 1 Sc; I to 1 Sc"}, "after": {"eV_against_the_top_on_the_structures_mesh": -0.6, "parting_N1–H2_Å": 7.56, "forming_H2–I5_Å": 1.73, "bonded": "N to 2 Sc; I to 2 Sc"}}, "at_the_top": {"bonds_to_the_slab_Å": {"N1–Sc(s)": [2.04], "I5–Sc(s)": [3.01]}, "own_bonds_Å": {"N1–H3": 1.02, "N1–H4": 1.02, "H2–I5": 1.68}, "bader_charge_e": -0.79, "bader_charges_e": {"N1": -1.27, "H2": -0.07, "H3": 0.31, "H4": 0.32, "I5": -0.08}, "work_function_eV": {"clean": 2.93, "with_it": 3.02}, "d_band_centre_of_the_bonded_atoms_when_clean_eV": 1.38, "largest_move_of_a_slab_atom_Å": 0.23, "wavenumbers_cm-1": "62i 16 49 70 99 123 210 323 345 418 467 1471 1755 3382 3470"}}, "run_times": ["a search for a fragment's poses with the learned potential PET-MAD (68 atoms): 104 s on 16 vCPUs (Intel Xeon).", "a search for a step's saddles with the learned potential PET-MAD (69 atoms): 2,271 s on 16 vCPUs (AMD EPYC).", "rev-vdW-DF2 search for a saddle and its ends in our DFT code, with the learned potential PET-MAD choosing the steps, 2 runs (69 atoms): 428 to 6,107 s each on 16 vCPUs (AMD EPYC, Intel Xeon).", "rev-vdW-DF2 relaxation of a slab in our DFT code (64 atoms): 66 s on 16 vCPUs (Intel Xeon).", "rev-vdW-DF2 single point on a slab in our DFT code, with a search for lower electronic states, 3 runs (64 to 69 atoms): 26 to 442 s each on 16 vCPUs (AMD EPYC, Intel Xeon).", "r²SCAN+rVV10 single point on a slab in our DFT code, with a search for lower electronic states, 2 runs (64 to 69 atoms): 99 to 211 s each on 16 vCPUs (AMD EPYC, Intel Xeon).", "optB88-vdW single point on a slab in our DFT code, with a search for lower electronic states, 2 runs (64 to 69 atoms): 34 to 43 s each on 16 vCPUs (AMD EPYC).", "RPBE single point on a slab in our DFT code, with a search for lower electronic states, 2 runs (64 to 69 atoms): 47 to 48 s each on 16 vCPUs (AMD EPYC, Intel Xeon).", "searches for saddles and their ends with a learned potential, and not DFT (69 atoms): 16 s on one shared H100.", "rev-vdW-DF2 force constants of an adsorbate by finite differences in our DFT code (69 atoms): 975 s on 16 vCPUs (Intel Xeon)."]}